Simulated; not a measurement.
{"material": "amorphous Be₀.₈Hf₀.₂O₁.₂ on InGaAs₂", "family": "amorphous insulators on silicon, germanium and other cubic channels", "design": {"channel": "InGaAs2", "host": "Be", "guest": "Hf", "share": 0.2, "nitrogen": 0}, "what": "one periodic stack of amorphous Be₀.₈Hf₀.₂O₁.₂ and InGaAs₂(001), with two interfaces", "formula": "Be68Ga24Hf17In24As40O114", "method": "A stack is periodic, with two abrupt interfaces on InGaAs₂(001), and has no native oxide, interlayer, hydrogen or fixed charge. Both of the channel's faces end in Ga and In. The insulator has just enough extra anions to take the electrons of the faces' cut bonds. The channel is an unstrained, ordered cell of eight atoms, and not a random alloy. The insulator was melted and quenched between the faces by the learned potential PET-MAD, with every mass set to 25 u, under restraints that keep the channel whole, its back bonds free of anions, the anions apart and the film unpolarised. Then r²SCAN relaxed it for up to about eight steps at one k-point, with the channel's inner planes held, and lined up the two sides by the potentials at their atoms. The insulator's edges are medians over 6 cells of the glass alone, which PET-MAD quenched and r²SCAN relaxed. They are from PBE0 with 1/ε∞ of exact exchange, in one snapshot of PET-MAD's zero-point and 300 K vibrations. The channel's edges are HSE06's at r²SCAN's lattice, with the valence edge raised as spin–orbit coupling raises r²SCAN's. The code is our DFT code, but for the channel's lattice and spin–orbit shift and the glass's ε∞, which are VASP's.", "check_against_measurements": {"summary": "This method failed its check, against internal photoemission from one group on 12 channels and photoemission from seven groups on silicon. Between channels, a change in the insulator's conduction edge over the channel's valence edge was 0.68 eV off (root mean square), where 0.5 was allowed and predicting no change gives 0.70. A change of insulator was 0.69 eV off for electrons, against 0.64, and 0.87 for holes, against 0.92. Without silica, both were about twice as far off as predicting no change. Against internal photoemission, the conduction edges of insulators other than silica lay 0.5 eV too low on silicon, on average, and 0.5 eV too high on germanium. Barriers for holes were 0.7 eV too high on average, and Al₂O₃'s and HfO₂'s on silicon 0.9 to 2.3 eV too high. Nine of the alloy channels weren't compared, SiGe among them. The channel's gap, which the barrier for electrons subtracts, is unchecked, as are the density, the permittivity and the bonds.", "properties": {}}, "caveats": ["The potential feels no long-range field, and it sets where the ions near the interface end up, and so the interface's dipole. Melting eight pairs again in r²SCAN moved their mean barriers by up to 0.7 eV, and the standard errors leave that out.", "A stack has a gap if r²SCAN gives it over 0.3 eV at its one k-point. The others are averaged in, and the mean is unsound if they are the majority.", "By our own rule, a cell is partly crystallised if its cations' strongest Bragg peak is over half a perfect crystal's. Glassy ones have 0.15 to 0.4 of it, and some lie between.", "The hybrid's gaps of these glasses can miss those of real films by about 2 eV either way. Silica's is 9.9 eV against a measured 8.9 (Afanas'ev and Stesmans, 2000)."], "this_stack": {"electron_barrier_ev": 4.198, "hole_barrier_ev": 2.696, "r2scan_gap_at_one_k_point_ev": 1.572}, "mean_of_all_stacks": {"electron_barrier_ev": 3.637, "hole_barrier_ev": 3.256, "percent_with_a_gap": 100.0}, "partly_crystallised": false, "strongest_bragg_peak_of_the_cations": 0.129, "mean_atom_of_the_channel_faces": {"bonds_to_insulator_anions": 2.125, "bonds_to_insulator_cations": 0.188, "bonds_along_the_face": 0.0, "share_with_under_four_bonds": 0.0}, "largest_force_left_ev_angstrom": 0.054, "quench_ps": 14.7, "structure_from_learned_potential": {"lattice_angstrom": [[11.782, 0.0, 0.0], [0.0, 11.782, 0.0], [0.0, 0.0, 32.288]], "sites_fractional": [["Ga", 0.03, 0.0268, 0.4549], ["In", 0.2456, 0.245, 0.461], ["Ga", 0.0042, 0.5146, 0.4483], ["In", 0.2303, 0.7429, 0.4614], ["Ga", 0.5098, 0.9923, 0.4499], ["In", 0.7822, 0.298, 0.4565], ["Ga", 0.521, 0.5217, 0.4535], ["In", 0.7454, 0.7301, 0.455], ["As", 0.1255, 0.3766, 0.412], ["As", 0.397, 0.1381, 0.4136], ["As", 0.1157, 0.877, 0.4115], ["As", 0.3826, 0.6338, 0.4139], ["As", 0.6246, 0.3871, 0.4091], ["As", 0.8936, 0.1408, 0.4132], ["As", 0.6331, 0.874, 0.4085], ["As", 0.8848, 0.6299, 0.4039], ["Ga", 0.0059, 0.255, 0.3645], ["In", 0.257, 0.0057, 0.3676], ["Ga", 0.0037, 0.7558, 0.3637], ["In", 0.2572, 0.5047, 0.3656], ["Ga", 0.5062, 0.2558, 0.3651], ["In", 0.7611, 0.0103, 0.3651], ["Ga", 0.502, 0.7539, 0.3656], ["In", 0.7536, 0.5044, 0.3611], ["As", 0.1151, 0.125, 0.3193], ["As", 0.385, 0.375, 0.3193], ["As", 0.1151, 0.625, 0.3193], ["As", 0.385, 0.875, 0.3193], ["As", 0.6151, 0.125, 0.3193], ["As", 0.885, 0.375, 0.3193], ["As", 0.6151, 0.625, 0.3193], ["As", 0.885, 0.875, 0.3193], ["Ga", 0.0, 0.0, 0.2737], ["In", 0.25, 0.25, 0.2737], ["Ga", 0.0, 0.5, 0.2737], ["In", 0.25, 0.75, 0.2737], ["Ga", 0.5, 0.0, 0.2737], ["In", 0.75, 0.25, 0.2737], ["Ga", 0.5, 0.5, 0.2737], ["In", 0.75, 0.75, 0.2737], ["As", 0.1151, 0.375, 0.2281], ["As", 0.385, 0.125, 0.2281], ["As", 0.1151, 0.875, 0.2281], ["As", 0.385, 0.625, 0.2281], ["As", 0.6151, 0.375, 0.2281], ["As", 0.885, 0.125, 0.2281], ["As", 0.6151, 0.875, 0.2281], ["As", 0.885, 0.625, 0.2281], ["Ga", 0.0, 0.25, 0.1824], ["In", 0.25, 0.0, 0.1824], ["Ga", 0.0, 0.75, 0.1824], ["In", 0.25, 0.5, 0.1824], ["Ga", 0.5, 0.25, 0.1824], ["In", 0.75, 0.0, 0.1824], ["Ga", 0.5, 0.75, 0.1824], ["In", 0.75, 0.5, 0.1824], ["As", 0.1151, 0.125, 0.1368], ["As", 0.385, 0.375, 0.1368], ["As", 0.1151, 0.625, 0.1368], ["As", 0.385, 0.875, 0.1368], ["As", 0.6151, 0.125, 0.1368], ["As", 0.885, 0.375, 0.1368], ["As", 0.6151, 0.625, 0.1368], ["As", 0.885, 0.875, 0.1368], ["Ga", 0.9956, 0.0044, 0.091], ["In", 0.2503, 0.2504, 0.0893], ["Ga", 0.0013, 0.5022, 0.0895], ["In", 0.241, 0.7567, 0.0913], ["Ga", 0.4982, 0.0032, 0.0931], ["In", 0.752, 0.248, 0.0883], ["Ga", 0.5023, 0.496, 0.0952], ["In", 0.7562, 0.7472, 0.0901], ["As", 0.1233, 0.386, 0.0429], ["As", 0.3843, 0.1169, 0.0454], ["As", 0.1114, 0.887, 0.0431], ["As", 0.3759, 0.6128, 0.0536], ["As", 0.6092, 0.3792, 0.0472], ["As", 0.8946, 0.1264, 0.0393], ["As", 0.619, 0.8859, 0.0492], ["As", 0.8963, 0.6304, 0.0406], ["Ga", 0.038, 0.2475, 0.9955], ["In", 0.2366, 0.0175, 0.9953], ["Ga", 0.9966, 0.7778, 0.9938], ["In", 0.2834, 0.4839, 0.9959], ["Ga", 0.4865, 0.2583, 0.0027], ["In", 0.7634, 0.9851, 0.9974], ["Ga", 0.5034, 0.7388, 0.0194], ["In", 0.7304, 0.5226, 0.0049], ["O", 0.5861, 0.5255, 0.6432], ["O", 0.918, 0.7288, 0.5842], ["Be", 0.1715, 0.5478, 0.7132], ["O", 0.358, 0.5702, 0.6434], ["Hf", 0.3902, 0.8573, 0.8345], ["O", 0.8522, 0.6259, 0.7555], ["Hf", 0.7939, 0.8274, 0.9122], ["O", 0.4107, 0.7681, 0.6433], ["O", 0.4885, 0.4881, 0.844], ["O", 0.8313, 0.948, 0.8697], ["O", 0.5775, 0.931, 0.6403], ["O", 0.9318, 0.9565, 0.5824], ["O", 0.2822, 0.5768, 0.8363], ["Be", 0.1111, 0.4313, 0.7836], ["O", 0.3985, 0.7708, 0.8877], ["O", 0.2885, 0.9342, 0.9416], ["O", 0.8034, 0.5468, 0.619], ["O", 0.9436, 0.756, 0.8834], ["Be", 0.3065, 0.9555, 0.7178], ["Be", 0.8934, 0.4771, 0.6462], ["O", 0.6488, 0.2291, 0.4976], ["Hf", 0.4219, 0.2306, 0.7728], ["O", 0.7593, 0.3758, 0.7973], ["Be", 0.2397, 0.0165, 0.5792], ["Be", 0.1752, 0.3792, 0.6431], ["O", 0.8828, 0.5112, 0.6938], ["O", 0.9467, 0.3096, 0.957], ["O", 0.1216, 0.0575, 0.5558], ["O", 0.8999, 0.164, 0.687], ["O", 0.5388, 0.1079, 0.7824], ["O", 0.9838, 0.4581, 0.7828], ["O", 0.1673, 0.086, 0.4721], ["Be", 0.3642, 0.4849, 0.8544], ["Be", 0.6594, 0.1042, 0.5157], ["O", 0.5419, 0.918, 0.8195], ["O", 0.8538, 0.5854, 0.8316], ["O", 0.5255, 0.7116, 0.8321], ["O", 0.5872, 0.1965, 0.9675], ["Be", 0.3583, 0.0322, 0.9082], ["O", 0.2656, 0.5759, 0.9405], ["Hf", 0.82, 0.2508, 0.5886], ["O", 0.6962, 0.4454, 0.8732], ["Be", 0.9054, 0.6028, 0.5982], ["Be", 0.2093, 0.0868, 0.5186], ["O", 0.2855, 0.7659, 0.526], ["Be", 0.2155, 0.1058, 0.7419], ["Hf", 0.593, 0.16, 0.9076], ["O", 0.6676, 0.9114, 0.743], ["Be", 0.9574, 0.5832, 0.7976], ["O", 0.073, 0.9479, 0.6511], ["O", 0.3228, 0.0118, 0.5385], ["Be", 0.1564, 0.6115, 0.8513], ["O", 0.6623, 0.0881, 0.8528], ["Be", 0.6874, 0.5502, 0.9091], ["Be", 0.2606, 0.6447, 0.5512], ["Be", 0.7847, 0.1223, 0.6706], ["Be", 0.5843, 0.6499, 0.5288], ["O", 0.4513, 0.4493, 0.7015], ["O", 0.5621, 0.6098, 0.9121], ["Be", 0.3105, 0.6844, 0.6624], ["O", 0.1079, 0.2611, 0.6496], ["O", 0.5239, 0.3655, 0.7724], ["Be", 0.5857, 0.0415, 0.82], ["Be", 0.2027, 0.8927, 0.7708], ["Be", 0.2003, 0.2407, 0.8079], ["O", 0.2482, 0.2278, 0.7605], ["O", 0.1705, 0.178, 0.974], ["O", 0.4084, 0.8773, 0.4674], ["O", 0.2869, 0.7921, 0.7918], ["O", 0.8675, 0.943, 0.7871], ["O", 0.8944, 0.1453, 0.8348], ["Be", 0.0215, 0.9648, 0.5424], ["O", 0.7722, 0.098, 0.5436], ["Be", 0.7441, 0.4873, 0.8295], ["O", 0.0726, 0.6549, 0.8129], ["Hf", 0.1054, 0.2279, 0.5846], ["Hf", 0.4347, 0.8871, 0.5256], ["O", 0.165, 0.747, 0.8745], ["O", 0.1986, 0.4917, 0.7569], ["Be", 0.0981, 0.6014, 0.6559], ["O", 0.9718, 0.1439, 0.6144], ["O", 0.7439, 0.7901, 0.8107], ["O", 0.6085, 0.647, 0.9916], ["O", 0.246, 0.224, 0.5265], ["Hf", 0.5592, 0.0246, 0.7265], ["Be", 0.9974, 0.0136, 0.6195], ["O", 0.1746, 0.7295, 0.6514], ["O", 0.4688, 0.4332, 0.4983], ["Be", 0.5314, 0.2258, 0.5995], ["O", 0.5659, 0.0096, 0.506], ["Hf", 0.3465, 0.1789, 0.6605], ["O", 0.2753, 0.1472, 0.5997], ["O", 0.1381, 0.3939, 0.5896], ["O", 0.355, 0.3246, 0.978], ["Be", 0.3409, 0.2075, 0.5597], ["O", 0.4949, 0.0152, 0.9099], ["O", 0.8712, 0.8481, 0.9695], ["Be", 0.7693, 0.6501, 0.7952], ["Be", 0.6181, 0.8094, 0.8323], ["O", 0.6658, 0.1003, 0.689], ["Be", 0.654, 0.4319, 0.7707], ["Be", 0.4452, 0.5112, 0.5359], ["Hf", 0.9097, 0.3112, 0.8076], ["O", 0.9521, 0.0191, 0.5037], ["O", 0.6384, 0.7141, 0.6216], ["O", 0.3192, 0.9929, 0.8605], ["Be", 0.0765, 0.5147, 0.5825], ["Be", 0.4736, 0.4666, 0.7467], ["Be", 0.9736, 0.2356, 0.6526], ["Be", 0.1251, 0.9799, 0.6952], ["Be", 0.9452, 0.6014, 0.719], ["O", 0.7758, 0.3773, 0.5431], ["O", 0.0084, 0.5533, 0.6253], ["O", 0.7532, 0.1, 0.6223], ["O", 0.741, 0.8901, 0.5874], ["O", 0.3122, 0.3987, 0.8866], ["Be", 0.5873, 0.9266, 0.9131], ["O", 0.8973, 0.4273, 0.4785], ["O", 0.965, 0.2058, 0.7649], ["O", 0.2455, 0.0642, 0.6921], ["Be", 0.6157, 0.0636, 0.6428], ["O", 0.3652, 0.5779, 0.5605], ["Be", 0.8608, 0.8414, 0.5842], ["O", 0.2224, 0.8891, 0.5941], ["Be", 0.8812, 0.4428, 0.5265], ["O", 0.7432, 0.4638, 0.9459], ["O", 0.4398, 0.1723, 0.7148], ["Be", 0.6514, 0.8419, 0.6159], ["O", 0.7762, 0.6541, 0.9046], ["Be", 0.1633, 0.7431, 0.702], ["Hf", 0.6043, 0.3559, 0.5383], ["Be", 0.5336, 0.5853, 0.8128], ["Be", 0.832, 0.888, 0.8279], ["Be", 0.9792, 0.1501, 0.7229], ["Hf", 0.0061, 0.0503, 0.7974], ["O", 0.1152, 0.5125, 0.8823], ["O", 0.1404, 0.6271, 0.5631], ["O", 0.0784, 0.8456, 0.5304], ["O", 0.3359, 0.1714, 0.9151], ["Be", 0.1919, 0.8312, 0.5526], ["O", 0.6245, 0.8204, 0.8873], ["O", 0.5221, 0.7528, 0.549], ["Be", 0.3703, 0.2733, 0.88], ["O", 0.9527, 0.2307, 0.5446], ["O", 0.6658, 0.4782, 0.7236], ["Be", 0.2306, 0.4902, 0.9045], ["Hf", 0.9961, 0.6916, 0.5286], ["Hf", 0.482, 0.6361, 0.6095], ["O", 0.4999, 0.1418, 0.6328], ["O", 0.6924, 0.9567, 0.9402], ["Be", 0.7893, 0.012, 0.5844], ["Be", 0.8716, 0.6488, 0.8726], ["Be", 0.899, 0.119, 0.5266], ["O", 0.2855, 0.0027, 0.765], ["Be", 0.0704, 0.407, 0.8601], ["O", 0.2725, 0.6612, 0.7136], ["Hf", 0.2954, 0.6248, 0.7754], ["Be", 0.7952, 0.093, 0.863], ["O", 0.0956, 0.895, 0.8039], ["Be", 0.5295, 0.6539, 0.9535], ["Be", 0.2832, 0.231, 0.9528], ["O", 0.1698, 0.4898, 0.6711], ["O", 0.0639, 0.6442, 0.7088], ["O", 0.9424, 0.3702, 0.8676], ["Hf", 0.2816, 0.7594, 0.9314], ["O", 0.1855, 0.8694, 0.7192], ["O", 0.4516, 0.5767, 0.7712], ["O", 0.7666, 0.1937, 0.9053], ["O", 0.3148, 0.3389, 0.6512], ["Be", 0.574, 0.4795, 0.6871], ["Be", 0.5661, 0.4061, 0.8665], ["O", 0.1451, 0.1216, 0.8237], ["O", 0.4274, 0.7371, 0.9671], ["O", 0.5696, 0.5331, 0.555], ["O", 0.0987, 0.7585, 0.95], ["Hf", 0.834, 0.344, 0.9153], ["O", 0.6146, 0.628, 0.4822], ["O", 0.953, 0.5274, 0.5512], ["O", 0.1245, 0.3464, 0.8209], ["O", 0.4309, 0.9312, 0.7014], ["Be", 0.6921, 0.5959, 0.6291], ["Be", 0.7859, 0.5293, 0.7234], ["Be", 0.3564, 0.4579, 0.6677], ["Be", 0.1516, 0.8498, 0.6317], ["Be", 0.0598, 0.7523, 0.9038], ["Be", 0.7617, 0.8789, 0.7699], ["O", 0.0881, 0.6251, 0.4765], ["O", 0.3352, 0.2154, 0.8322], ["O", 0.8561, 0.7381, 0.5012], ["O", 0.646, 0.2838, 0.593], ["O", 0.8932, 0.3393, 0.6327], ["Be", 0.1007, 0.7798, 0.8271], ["O", 0.4596, 0.2626, 0.5617], ["Be", 0.5288, 0.709, 0.8819], ["O", 0.6635, 0.5596, 0.7993], ["Be", 0.2666, 0.0963, 0.8389], ["Be", 0.4709, 0.8732, 0.6601], ["O", 0.0717, 0.058, 0.7339], ["O", 0.5145, 0.2895, 0.8813]]}, "structure_after_r2scan": {"lattice_angstrom": [[11.782, 0.0, 0.0], [0.0, 11.782, 0.0], [0.0, 0.0, 32.288]], "sites_fractional": [["Ga", 0.023, 0.0212, 0.4545], ["In", 0.2391, 0.2386, 0.4624], ["Ga", 0.9989, 0.5107, 0.4473], ["In", 0.2246, 0.7371, 0.4614], ["Ga", 0.4967, 0.9837, 0.4497], ["In", 0.7754, 0.2909, 0.4619], ["Ga", 0.5149, 0.5145, 0.4527], ["In", 0.7362, 0.7239, 0.4553], ["As", 0.1222, 0.3722, 0.4124], ["As", 0.3911, 0.1352, 0.414], ["As", 0.1106, 0.8715, 0.4115], ["As", 0.3787, 0.6307, 0.4138], ["As", 0.6229, 0.3789, 0.4107], ["As", 0.8885, 0.1408, 0.4143], ["As", 0.6265, 0.8704, 0.409], ["As", 0.8798, 0.6288, 0.4037], ["Ga", 0.0027, 0.2533, 0.3651], ["In", 0.2528, 0.0017, 0.3684], ["Ga", 0.0004, 0.7526, 0.3635], ["In", 0.2539, 0.5012, 0.3661], ["Ga", 0.5039, 0.2527, 0.3658], ["In", 0.7581, 0.0076, 0.3665], ["Ga", 0.4987, 0.7504, 0.3657], ["In", 0.7491, 0.499, 0.3623], ["As", 0.1151, 0.125, 0.3193], ["As", 0.385, 0.375, 0.3193], ["As", 0.1151, 0.625, 0.3193], ["As", 0.385, 0.875, 0.3193], ["As", 0.6151, 0.125, 0.3193], ["As", 0.885, 0.375, 0.3193], ["As", 0.6151, 0.625, 0.3193], ["As", 0.885, 0.875, 0.3193], ["Ga", 0.0, 0.0, 0.2737], ["In", 0.25, 0.25, 0.2737], ["Ga", 0.0, 0.5, 0.2737], ["In", 0.25, 0.75, 0.2737], ["Ga", 0.5, 0.0, 0.2737], ["In", 0.75, 0.25, 0.2737], ["Ga", 0.5, 0.5, 0.2737], ["In", 0.75, 0.75, 0.2737], ["As", 0.1151, 0.375, 0.2281], ["As", 0.385, 0.125, 0.2281], ["As", 0.1151, 0.875, 0.2281], ["As", 0.385, 0.625, 0.2281], ["As", 0.6151, 0.375, 0.2281], ["As", 0.885, 0.125, 0.2281], ["As", 0.6151, 0.875, 0.2281], ["As", 0.885, 0.625, 0.2281], ["Ga", 0.0, 0.25, 0.1824], ["In", 0.25, 0.0, 0.1824], ["Ga", 0.0, 0.75, 0.1824], ["In", 0.25, 0.5, 0.1824], ["Ga", 0.5, 0.25, 0.1824], ["In", 0.75, 0.0, 0.1824], ["Ga", 0.5, 0.75, 0.1824], ["In", 0.75, 0.5, 0.1824], ["As", 0.1151, 0.125, 0.1368], ["As", 0.385, 0.375, 0.1368], ["As", 0.1151, 0.625, 0.1368], ["As", 0.385, 0.875, 0.1368], ["As", 0.6151, 0.125, 0.1368], ["As", 0.885, 0.375, 0.1368], ["As", 0.6151, 0.625, 0.1368], ["As", 0.885, 0.875, 0.1368], ["Ga", 0.9953, 0.0033, 0.0905], ["In", 0.2494, 0.2501, 0.0895], ["Ga", 0.0007, 0.5015, 0.0894], ["In", 0.2418, 0.7551, 0.0911], ["Ga", 0.4976, 0.0028, 0.0929], ["In", 0.7519, 0.2473, 0.0881], ["Ga", 0.5024, 0.4949, 0.0947], ["In", 0.7547, 0.7476, 0.0899], ["As", 0.1194, 0.382, 0.0429], ["As", 0.38, 0.1136, 0.0455], ["As", 0.1083, 0.8821, 0.043], ["As", 0.372, 0.6071, 0.0531], ["As", 0.6059, 0.3746, 0.0465], ["As", 0.8901, 0.122, 0.0388], ["As", 0.6147, 0.883, 0.0485], ["As", 0.8922, 0.6274, 0.0405], ["Ga", 0.0316, 0.2416, 0.996], ["In", 0.2317, 0.0127, 0.9951], ["Ga", 0.9894, 0.7739, 0.9936], ["In", 0.281, 0.4753, 0.9955], ["Ga", 0.4829, 0.2516, 0.0022], ["In", 0.7561, 0.9817, 0.9962], ["Ga", 0.4995, 0.7343, 0.019], ["In", 0.7261, 0.5195, 0.0044], ["O", 0.5711, 0.5107, 0.6428], ["O", 0.9056, 0.7165, 0.584], ["Be", 0.1549, 0.534, 0.7138], ["O", 0.3423, 0.5535, 0.643], ["Hf", 0.3783, 0.8433, 0.8347], ["O", 0.8239, 0.6183, 0.7513], ["Hf", 0.7831, 0.8159, 0.9126], ["O", 0.3952, 0.7522, 0.6431], ["O", 0.4765, 0.4737, 0.8442], ["O", 0.8197, 0.9351, 0.8693], ["O", 0.5592, 0.9169, 0.6374], ["O", 0.9181, 0.9443, 0.5814], ["O", 0.2716, 0.5627, 0.8363], ["Be", 0.0989, 0.4159, 0.7836], ["O", 0.3862, 0.7575, 0.8879], ["O", 0.2799, 0.9249, 0.942], ["O", 0.7878, 0.5324, 0.6172], ["O", 0.9335, 0.7438, 0.8841], ["Be", 0.2925, 0.9413, 0.7172], ["Be", 0.8768, 0.4636, 0.6457], ["O", 0.6307, 0.2138, 0.4967], ["Hf", 0.4099, 0.2165, 0.773], ["O", 0.7473, 0.3623, 0.7976], ["Be", 0.2267, 0.0053, 0.5794], ["Be", 0.1587, 0.3654, 0.6442], ["O", 0.8651, 0.4969, 0.693], ["O", 0.9388, 0.3016, 0.9573], ["O", 0.1092, 0.047, 0.5557], ["O", 0.8842, 0.1485, 0.6865], ["O", 0.5255, 0.0935, 0.7825], ["O", 0.9723, 0.4473, 0.7841], ["O", 0.1601, 0.0794, 0.472], ["Be", 0.3527, 0.4711, 0.8551], ["Be", 0.6461, 0.0911, 0.5153], ["O", 0.5298, 0.9048, 0.8202], ["O", 0.8433, 0.5753, 0.831], ["O", 0.5127, 0.6978, 0.8323], ["O", 0.5831, 0.1855, 0.9677], ["Be", 0.3485, 0.0193, 0.9087], ["O", 0.2551, 0.5656, 0.9403], ["Hf", 0.8059, 0.237, 0.5874], ["O", 0.685, 0.4332, 0.8734], ["Be", 0.8909, 0.5892, 0.5971], ["Be", 0.1991, 0.0766, 0.519], ["O", 0.2739, 0.7549, 0.5264], ["Be", 0.2033, 0.0913, 0.742], ["Hf", 0.5834, 0.1469, 0.9078], ["O", 0.6533, 0.8968, 0.7433], ["Be", 0.9557, 0.5669, 0.8033], ["O", 0.0567, 0.9347, 0.6509], ["O", 0.3081, 0.9982, 0.5383], ["Be", 0.1476, 0.5984, 0.8522], ["O", 0.6513, 0.0754, 0.8527], ["Be", 0.6768, 0.5379, 0.9095], ["Be", 0.2482, 0.6327, 0.5507], ["Be", 0.7688, 0.1071, 0.6697], ["Be", 0.5741, 0.6397, 0.5288], ["O", 0.4371, 0.4336, 0.7015], ["O", 0.5502, 0.596, 0.9124], ["Be", 0.2945, 0.6684, 0.662], ["O", 0.0898, 0.248, 0.6495], ["O", 0.5124, 0.3508, 0.7726], ["Be", 0.5738, 0.028, 0.8202], ["Be", 0.1906, 0.8784, 0.7706], ["Be", 0.1885, 0.2256, 0.8079], ["O", 0.2353, 0.2124, 0.7605], ["O", 0.1636, 0.1723, 0.9742], ["O", 0.3958, 0.8679, 0.4667], ["O", 0.2745, 0.7774, 0.792], ["O", 0.8548, 0.9284, 0.7865], ["O", 0.8827, 0.1316, 0.8347], ["Be", 0.0103, 0.9535, 0.5419], ["O", 0.7602, 0.085, 0.5425], ["Be", 0.7323, 0.4746, 0.8298], ["O", 0.0643, 0.642, 0.814], ["Hf", 0.091, 0.2161, 0.5849], ["Hf", 0.4232, 0.8765, 0.5254], ["O", 0.1552, 0.7348, 0.8747], ["O", 0.1849, 0.4783, 0.7572], ["Be", 0.0801, 0.5867, 0.6565], ["O", 0.955, 0.1308, 0.6133], ["O", 0.7303, 0.777, 0.811], ["O", 0.6058, 0.6454, 0.9905], ["O", 0.234, 0.2138, 0.5275], ["Hf", 0.5448, 0.0091, 0.7267], ["Be", 0.9819, 0.0005, 0.6191], ["O", 0.1587, 0.7156, 0.6514], ["O", 0.4564, 0.4241, 0.4961], ["Be", 0.519, 0.2189, 0.5997], ["O", 0.5529, 0.9967, 0.506], ["Hf", 0.334, 0.1647, 0.661], ["O", 0.2621, 0.1352, 0.6001], ["O", 0.1238, 0.3813, 0.5896], ["O", 0.3512, 0.3166, 0.9772], ["Be", 0.3264, 0.2019, 0.5616], ["O", 0.4846, 0.0031, 0.9102], ["O", 0.8637, 0.8436, 0.9693], ["Be", 0.7557, 0.6365, 0.7935], ["Be", 0.6058, 0.7958, 0.833], ["O", 0.6507, 0.0813, 0.688], ["Be", 0.6417, 0.4172, 0.7709], ["Be", 0.4336, 0.5007, 0.5343], ["Hf", 0.8967, 0.2968, 0.8077], ["O", 0.9431, 0.0085, 0.5027], ["O", 0.6232, 0.6999, 0.6202], ["O", 0.3085, 0.9796, 0.8609], ["Be", 0.0639, 0.5021, 0.583], ["Be", 0.4648, 0.4523, 0.7464], ["Be", 0.9564, 0.2211, 0.6519], ["Be", 0.1097, 0.9661, 0.6952], ["Be", 0.9253, 0.5892, 0.7189], ["O", 0.7628, 0.362, 0.5364], ["O", 0.9927, 0.54, 0.6251], ["O", 0.7376, 0.0869, 0.6212], ["O", 0.7273, 0.8763, 0.5862], ["O", 0.3006, 0.3855, 0.8875], ["Be", 0.5761, 0.9138, 0.9131], ["O", 0.8931, 0.4237, 0.4771], ["O", 0.9523, 0.1936, 0.7645], ["O", 0.2313, 0.0501, 0.6918], ["Be", 0.599, 0.0488, 0.6418], ["O", 0.3529, 0.5657, 0.5593], ["Be", 0.8476, 0.8288, 0.5834], ["O", 0.209, 0.8784, 0.5949], ["Be", 0.8702, 0.4349, 0.5246], ["O", 0.7338, 0.4534, 0.9462], ["O", 0.4271, 0.1578, 0.7149], ["Be", 0.6352, 0.8278, 0.6137], ["O", 0.7649, 0.6421, 0.9047], ["Be", 0.1472, 0.729, 0.702], ["Hf", 0.5879, 0.3435, 0.5365], ["Be", 0.5214, 0.571, 0.8131], ["Be", 0.8178, 0.8749, 0.8276], ["Be", 0.9638, 0.1357, 0.7227], ["Hf", 0.9938, 0.0359, 0.7973], ["O", 0.1043, 0.4984, 0.8823], ["O", 0.1287, 0.6135, 0.5634], ["O", 0.0685, 0.8353, 0.5304], ["O", 0.3264, 0.1592, 0.9156], ["Be", 0.182, 0.8226, 0.5527], ["O", 0.6125, 0.807, 0.8877], ["O", 0.5098, 0.7421, 0.5479], ["Be", 0.3598, 0.2603, 0.8806], ["O", 0.94, 0.2189, 0.5434], ["O", 0.6486, 0.4634, 0.7235], ["Be", 0.2192, 0.4774, 0.9052], ["Hf", 0.987, 0.6809, 0.5288], ["Hf", 0.4664, 0.6209, 0.6094], ["O", 0.4876, 0.132, 0.6321], ["O", 0.6818, 0.9461, 0.9398], ["Be", 0.7746, 0.9987, 0.5834], ["Be", 0.859, 0.6387, 0.8725], ["Be", 0.8871, 0.106, 0.5259], ["O", 0.2733, 0.9876, 0.7643], ["Be", 0.0595, 0.3917, 0.8605], ["O", 0.2566, 0.6468, 0.7135], ["Hf", 0.2838, 0.6102, 0.7751], ["Be", 0.7843, 0.0795, 0.8631], ["O", 0.0842, 0.881, 0.8037], ["Be", 0.5227, 0.6456, 0.9535], ["Be", 0.2768, 0.223, 0.953], ["O", 0.152, 0.4757, 0.6717], ["O", 0.0462, 0.6306, 0.7091], ["O", 0.9315, 0.3558, 0.8678], ["Hf", 0.2724, 0.7494, 0.9325], ["O", 0.1709, 0.8552, 0.7189], ["O", 0.4397, 0.562, 0.771], ["O", 0.7578, 0.1811, 0.9056], ["O", 0.2982, 0.3239, 0.652], ["Be", 0.5594, 0.4639, 0.6866], ["Be", 0.5551, 0.3935, 0.8671], ["O", 0.1333, 0.1068, 0.8241], ["O", 0.4198, 0.7277, 0.9672], ["O", 0.5576, 0.5213, 0.5537], ["O", 0.0905, 0.7512, 0.95], ["Hf", 0.8244, 0.332, 0.916], ["O", 0.6069, 0.6199, 0.4821], ["O", 0.9393, 0.5166, 0.551], ["O", 0.1128, 0.3316, 0.8209], ["O", 0.4167, 0.9168, 0.7005], ["Be", 0.6764, 0.5814, 0.6279], ["Be", 0.7662, 0.5204, 0.7219], ["Be", 0.3427, 0.4423, 0.6679], ["Be", 0.137, 0.8368, 0.632], ["Be", 0.0502, 0.742, 0.9041], ["Be", 0.7485, 0.8629, 0.7698], ["O", 0.0823, 0.6196, 0.4764], ["O", 0.3231, 0.2018, 0.8326], ["O", 0.8488, 0.7289, 0.5008], ["O", 0.6346, 0.2738, 0.5911], ["O", 0.8769, 0.3253, 0.6317], ["Be", 0.0939, 0.7674, 0.8277], ["O", 0.4445, 0.2572, 0.5626], ["Be", 0.5156, 0.6953, 0.8822], ["O", 0.6509, 0.5453, 0.7997], ["Be", 0.2543, 0.0835, 0.8403], ["Be", 0.4558, 0.8582, 0.6591], ["O", 0.057, 0.0435, 0.7338], ["O", 0.5041, 0.2769, 0.882]]}, "definitions": "The barrier for holes is the channel's valence edge less the insulator's, and that for electrons is the insulator's conduction edge less the channel's. By our own rule, the glass's valence edge passes over one filled level for every 20 anions, which in oxides usually puts it 0.2 to 0.7 eV under the highest, and with nitrogen can put it further. Its conduction edge passes over up to as many empty levels that are spread over fewer than ten atoms.", "run_times": ["r²SCAN and HSE06 on the channel's crystal in our DFT code (8 atoms): 279 s on 16 vCPUs (AMD EPYC).", "melt, quench and vibrations of the glass with PET-MAD, 6 runs (132 atoms): 2,787 to 2,950 s each on 4 vCPUs (AMD EPYC).", "r²SCAN relaxation of the glass in our DFT code, 6 runs (132 atoms): 144 to 952 s each on 16 vCPUs (AMD EPYC, Intel Xeon).", "levels of the glass in our DFT code, once with HSE06 and twice with dielectric-dependent PBE0, 6 runs (132 atoms): 293 to 838 s each on 16 vCPUs (AMD EPYC, Intel Xeon).", "melt and quench of the insulator on the channel with PET-MAD, 10 runs (287 atoms): 666 to 1,872 s each on 16 vCPUs (AMD EPYC, Intel Xeon).", "r²SCAN relaxation of the stack in our DFT code, 10 runs (287 atoms): 235 to 512 s each on 16 vCPUs (AMD EPYC, Intel Xeon)."]}